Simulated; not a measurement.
{"formula": "C18H14FNO4", "space_group": "P2_1", "property": "effective masses", "method": {"name": "r²SCAN+rVV10 without spin–orbit coupling or phonons, as the bare bands' conductivity masses, averaged over each edge's carriers at 300 K", "program": "The DFT code and BoltzTraP2 26.3.1"}, "notes": ["A carrier's mass is the harmonic mean over directions.", "The distance to the next band is the least at one k-point, among the states within 0.1 eV of the edge.", "A density-of-states mass gives the effective density of states at 300 K, and can lie under the conductivity mass where a band isn't parabolic.", "Values are capped at 50 mₑ. A heavier mass is only rough, and the interpolation's noise can make it far too light.", "The remaining notes are on the crystal's structure and ground state.", "In a crystal of molecules, the gap in r²SCAN+rVV10 was typically 35 to 45% narrower than by G₀W₀ in our tests."], "values": {"electron_mass_mₑ": 5.2, "electron_masses_by_direction_mₑ": {"along b": 3.4, "along a": 3.5, "normal to the ab plane": "over 50"}, "electron_density_of_states_mass_mₑ": 4.3, "effective_density_of_conduction_states_at_300_K_per_cm3": 2.3e+20, "conduction_bottom_at": "Γ", "distance_to_the_next_conduction_band_eV": 0.13, "hole_mass_mₑ": 32, "hole_masses_by_direction_mₑ": {"along a": 19, "along b": 33, "normal to the ab plane": "over 50"}, "hole_density_of_states_mass_mₑ": 13, "effective_density_of_valence_states_at_300_K_per_cm3": 1.1e+21, "valence_top_at": "Γ", "distance_to_the_next_valence_band_eV": 0.0}, "structure": {"cell": {"a": 7.446, "b": 6.864, "c": 13.647, "beta": 95.84}, "sites": [["C", "2a", 0.0192, 0.0099, 0.1843], ["C", "2a", 0.0155, 0.3193, 0.8428], ["C", "2a", 0.0257, 0.6657, 0.2217], ["C", "2a", 0.0954, 0.0424, 0.2811], ["C", "2a", 0.1148, 0.0436, 0.9169], ["C", "2a", 0.1016, 0.6943, 0.3165], ["C", "2a", 0.1123, 0.8747, 0.5227], ["C", "2a", 0.1338, 0.8881, 0.3452], ["C", "2a", 0.2123, 0.8776, 0.6236], ["C", "2a", 0.3417, 0.0504, 0.637], ["C", "2a", 0.3878, 0, 0.4568], ["C", "2a", 0.379, 0.6148, 0.0756], ["C", "2a", 0.3841, 0.4319, 0.1186], ["C", "2a", 0.4373, 0.0685, 0.7394], ["C", "2a", 0.4449, 0.25, 0.7858], ["C", "2a", 0.4749, 0.0263, 0.5601], ["C", "2a", 0.4626, 0.7752, 0.1213], ["C", "2a", 0.476, 0.4101, 0.2119], ["H", "2a", 0.0122, 0.6299, 0.8658], ["H", "2a", 0.0613, 0.96, 0.9752], ["H", "2a", 0.1253, 0.1893, 0.3063], ["H", "2a", 0.1146, 0.8764, 0.6774], ["H", "2a", 0.1335, 0.5748, 0.3671], ["H", "2a", 0.2588, 0.0175, 0.9129], ["H", "2a", 0.2646, 0.1843, 0.6207], ["H", "2a", 0.2886, 0.7406, 0.6315], ["H", "2a", 0.3152, 0.3115, 0.0798], ["H", "2a", 0.3791, 0.3739, 0.7483], ["H", "2a", 0.4417, 0.3966, 0.4226], ["H", "2a", 0.4566, 0.9156, 0.0849], ["H", "2a", 0.4327, 0.6487, 0.441], ["H", "2a", 0.4782, 0.2678, 0.2469], ["O", "2a", 0.017, 0.9928, 0.8244], ["O", "2a", 0.0459, 0.3295, 0.4936], ["O", "2a", 0.0855, 0.2477, 0.9322], ["O", "2a", 0.4668, 0.0406, 0.3857], ["N", "2a", 0.2136, 0.922, 0.4442], ["F", "2a", 0.289, 0.6374, 0.9848]], "relaxed_in": "r²SCAN+rVV10", "starting_structure": "a measured one from the Crystallography Open Database"}, "ground_state": {"method": "r²SCAN+rVV10", "program": "dft", "energy_above_hull_meV_per_atom": 258, "magnetic_order": "none"}, "notes_on_the_results": {"notes": ["Electrons, whose edge lies at Γ: 3.41 mₑ along b, 3.55 along a and 230 normal to the ab plane, with a harmonic mean of 5.18. Their density-of-states mass, with all bands and valleys, is 4.33 mₑ. At the edge's own wavevector, the next band lies 0.24 eV higher. Among the states within 0.1 eV of the edge, that vertical distance falls to about 0.13 eV.", "Holes, whose edge lies at Γ: 18.6 mₑ along a, 32.6 along b and 110 normal to the ab plane, with a harmonic mean of 32.2. Their density-of-states mass, with all bands and valleys, is 12.5 mₑ. At the edge's own wavevector, the next band lies 0.08 eV lower. Among the states within 0.1 eV of the edge, that vertical distance falls to zero.", "The remaining notes are on the crystal's structure and ground state.", "Its volume ends 9% smaller than in the measured structure from which it began. The calculation leaves out thermal and zero-point expansion."], "on_the_method": {"known_error": "We have no test on crystals of molecules or on bands as narrow as its electrons' and holes', whose masses depend strongly on the functional, and whose real carriers often hop as small polarons."}}, "run_times": {"this_property": ["r²SCAN+rVV10 single point with band energies, 4 runs (76 atoms, 18 k-points): from 40 s (bands at 30 k-points) to 3.8 min (bands at 320 k-points) on 16 vCPUs (Intel Xeon), summing to 9.4 min.", "BoltzTraP2, band interpolation and Boltzmann transport (76 atoms, 4 bands, 132 irreducible k-points): 2 s on 4 vCPUs (AMD EPYC).", "Together these used 2.5 vCPU-hours."]}}